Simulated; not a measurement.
{"formula": "KNaGdNbO5", "space_group": "P4/nmm", "property": "magnetic ordering temperature, exchange couplings and magnons", "method": {"name": "r²SCAN fit to collinear orders' energies, with a classical Monte Carlo", "program": "The DFT code and UppASD 6.0.2", "known_error": "Our tests had too few crystals with such spins to give its error."}, "notes": ["These values belong to the calculated collinear order, which may well not be the real one, and another order would have others.", "The couplings are from the energies of collinear orders, with the relaxed crystal held. 13 runs were made, in cells of up to 36 atoms. The k-meshes have 16 to 36 points.", "The model leaves out anisotropy, which can hold a collinear order against a small gain.", "The Curie–Weiss temperature is much rougher than an ordering temperature, and can have the wrong sign where couplings compete.", "A coupling's neighbours are the number of such pairs that an atom of its first site has, on average.", "With the same couplings, quantum spins S would have mean-field and Curie–Weiss temperatures (S + 1)/S times as large as these classical ones.", "The model leaves out the spins' dipolar energy, which matters where they order at a few kelvin.", "The remaining notes are on the crystal's structure and ground state.", "In a wide-gap oxide of Ti, V, Nb, Ta, Mo or W, the gap in r²SCAN is typically 0 to 15% below the measured edge of absorption, by our tests.", "r²SCAN can choose the wrong magnetic order, or give one to a crystal that really has none."], "caution": "Some of these results are doubtful; see the notes after them.", "structure": {"origin_choice": 2, "cell": {"a": 5.659, "c": 8.219}, "sites": [["K", "2a", 0.75, 0.25, 0], ["Na", "2c", 0.25, 0.25, 0.2415], ["Gd", "2b", 0.75, 0.25, 0.5], ["Nb", "2c", 0.25, 0.25, 0.74], ["O", "2c", 0.25, 0.25, 0.9643], ["O", "8j", 0.0179, 0.0179, 0.6675]], "relaxed_in": "r²SCAN", "starting_structure": "a calculated one from the Materials Project"}, "values": {"curie_temperature_K": null, "mean_field_temperature_K": null, "curie_weiss_temperature_K": -0.22, "model_keeps_the_order": false, "magnon_bandwidth_meV": null, "mean_spins_with_what_they_induce_μB": {"Gd": 7.0}, "chief_couplings": [{"pair": "Gd–Gd", "distance_Å": 4.0, "neighbours": 4, "J_meV": 0.03}, {"pair": "Gd–Gd", "distance_Å": 5.66, "neighbours": 4, "J_meV": -0.04}, {"pair": "Gd–Gd", "distance_Å": 8.0, "neighbours": 4, "J_meV": 0.0}, {"pair": "Gd–Gd", "distance_Å": 8.22, "neighbours": 2, "J_meV": 0.0}]}, "ground_state": {"method": "r²SCAN", "program": "dft", "energy_above_hull_meV_per_atom": 0, "magnetic_order": "ferromagnetic", "kind_of_order_is_decided_in_this_method": false}, "notes_on_the_results": {"notes": ["They are fitted to E = −Σ J e·e over pairs of unit vectors, so a positive J favours parallel spins. There are 4 couplings, out to 8.2 Å, which take in those of longer bonds. The fit misses the energies by 0.00 meV per spin, where those energies span 0.21 meV per spin. One of the orders lies 0.11 meV per spin below the calculated order.", "All of one atom's couplings add up to: Gd −0.06 meV.", "Cooled in UppASD, the model ends in a spiral or canted state, 0.11 meV per spin below this order. In that state the Gd–Gd pairs at 4.00 Å that are parallel in this order have a mean cosine of 0.00, and the Gd–Gd pairs at 5.66 Å that are parallel in this order have a mean cosine of −1.00.", "In a classical Monte Carlo (UppASD) the cooled state orders at 0.30 K, against 0.61 K in mean field. Since that state isn't the collinear order that was calculated, neither of its temperatures is given as a value. In one direction its order has next to no stiffness, since its layers or chains are hardly coupled or since couplings cancel, and a lone layer or chain of such spins never quite orders. So the Monte Carlo's figure is only an estimate: the temperature at which the order spreads across the finite sample that was simulated, or across one of its layers. Whether and where the real crystal orders would depend on its anisotropy and on quantum fluctuations, which are left out.", "The remaining notes are on the crystal's structure and ground state.", "The magnetic order is undecided, since the lowest states are too close to rank with confidence.", "The gap depends on the order: in r²SCAN and on the same k-points, another state, with opposed spins and no net moment, has a gap that is 0.31 eV wider."]}, "run_times": {"this_property": ["r²SCAN single point, 3 runs (36 atoms, spin-polarised): from 16 s to 21 s (both of those: 16 k-points) on 16 vCPUs (AMD EPYC), summing to 55 s.", "r²SCAN single point, 10 runs (spin-polarised): from 20 s to 48 s (both of those: 36 atoms, 16 k-points) on 4 vCPUs (AMD EPYC), summing to 5.7 min.", "UppASD, classical Heisenberg Monte Carlo temperature scan with the model's ground state (2 spins and 14 couplings per cell, supercells of some thousands of spins): 33 s on 16 vCPUs (Intel Xeon).", "Together these used 46 vCPU-minutes."]}}